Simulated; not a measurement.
{"formula": "InAsTe3", "space_group": "P2_1/m", "property": "lattice thermal conductivity", "of": {"temperature_K": 600}, "method": {"name": "the phonons' Boltzmann equation with three-phonon, four-phonon and isotope scattering but none by electrons, and wave-like tunnelling between branches, on forces from r²SCAN+rVV10", "program": "The DFT code, phono3py 4.13 and FourPhonon 1.3, with our own scripts for the force constants", "known_error": "In our tests near 300 K, some in PBEsol, crystals that were too anharmonic for this method or had imaginary modes came out at 0.3 to 4 times the measured value."}, "notes": ["The crystal is taken as perfectly ordered, and any mixing of its elements on one kind of site, as in a solid solution, would usually lower the conductivity, and greatly if their masses differ widely.", "An element's sites are numbered in the order in which the structure lists them.", "The supercells' electrons are smeared by 0.2 eV, which weakens any anomaly that comes from the Fermi surface.", "Wavevectors q are in the reciprocal axes of the conventional cell.", "The values leave out spin–orbit coupling."], "caution": "Some of these results are doubtful; see the notes after them.", "values": {"conductivity_W_per_m_K": null}, "structure": {"cell": {"a": 7.06, "b": 4.163, "c": 10.237, "beta": 90.63}, "sites": [["In", "2e", 0.086, 0.25, 0.3245], ["As", "2e", 0.4047, 0.25, 0.702], ["Te", "2e", 0.0841, 0.25, 0.8425], ["Te", "2e", 0.4321, 0.25, 0.1567], ["Te", "2e", 0.7456, 0.25, 0.4979]], "relaxed_in": "r²SCAN+rVV10", "starting_structure": "a calculated one from the Alexandria database"}, "ground_state": {"method": "r²SCAN+rVV10", "program": "dft", "energy_above_hull_meV_per_atom": 25, "magnetic_order": "none"}, "notes_on_the_results": {"notes": ["The conductivity isn't settled, since in displacements as large as thermal motion's at 600 K the cubic forces are 32.9% of the harmonic ones, and we trust force constants of the lattice at rest only up to 30%. The fitted force constants give no imaginary phonon.", "Its phonons' widths are on average 11.4% of their frequencies, where we trust this perturbation theory only up to 8%. Much of the heat would pass by tunnelling between modes, which this method overestimates in a crystal of weakly bound layers, chains or molecules. The solution itself came to 0.66 W/(m K), as a mean over directions. That and the figures below may be far off, and count as no values. In our tests, crystals that were too anharmonic mostly came out at 0.4 to 0.9 times their measured conductivities, but CuI at 4 times. The force constants were fitted to the forces in 142 randomly displaced supercells, without the long-range forces of Born charges, which need a gap.", "By direction, the solution came to 0.72 W/(m K) along a, 0.93 along b and 0.32 along c. The lowest isn't settled, since much of it is tunnelling between modes, which this method overestimates across weakly bound layers or chains.", "In r²SCAN+rVV10 the crystal has no gap, or one of under 0.1 eV. Heat that electrons carry, which is most of a good metal's, is left out, and so is their scattering of phonons. In our test, InAs, InSb and black phosphorus, whose calculated gaps are under 0.1 eV, came within 13% of their measured conductivities. Cu, TiC and θ-TaN came within 15% of the lattice's part in published calculations that have that scattering, but W was 4 times as high. Al was about 2 to 3.5 times as high as published even without it. TiN, HfN, TaC and NbC, which were checked for their high values, were 4 to 9 times as high as published lattice parts.", "The heat capacity is 1.37 MJ/(m³ K). In displacements as large as classical thermal motion's, the cubic forces are 33% of the harmonic ones. The strongest bonds set that figure, which says little of a loosely held atom. Over all the modes, most of which carry little heat, the phonons' widths are on average 11.4% of their frequencies. Four-phonon collisions make 11% of the scattering of those that carry the heat.", "Half of the heat is carried by phonons below 26 cm⁻¹, and nine tenths below 76, in a spectrum that reaches 193. Half is carried by free paths of over 11 nm, in modes that hold 0.75% of the heat capacity. Half is carried by phonons that are faster than 1.6 km/s, and half by those that live longer than 7.1 ps. These medians follow whichever modes still carry the heat, so more scattering can raise them.", "By frequency, in steps of 20 cm⁻¹ from zero, the shares of the heat are 37, 37, 10, 8, 3 and 1%, with 5% above 120. By branch, counted from the lowest at each wavevector, the first 6 carry 21, 25, 31, 2, 2 and 2%, and the other 24 together 17%.", "These are the 8 modes with the largest shares of the heat on this mesh of 945 wavevectors, each with its number of equivalent wavevectors, its frequency, speed and lifetime, and their joint share: branch 3 at q = (1/9, 0, 0), ×2, 17 cm⁻¹, 3.1 km/s, 25 ps, 3.2%; branch 3 at q = (0, 0, 1/7), ×2, 11 cm⁻¹, 2.3 km/s, 53 ps, 3.0%; branch 3 at q = (0, 1/15, 1/7), ×4, 21 cm⁻¹, 3.0 km/s, 11 ps, 2.2%; branch 3 at q = (0, 1/15, 0), ×2, 18 cm⁻¹, 3.3 km/s, 13 ps, 1.9%; branch 3 at q = (1/9, 1/15, 0), ×4, 25 cm⁻¹, 3.1 km/s, 8.4 ps, 1.9%; branch 1 at q = (0, 0, 1/7), ×2, 6 cm⁻¹, 1.2 km/s, 98 ps, 1.7%; branch 3 at q = (1/9, 1/15, −1/7), ×4, 27 cm⁻¹, 3.0 km/s, 9.4 ps, 1.7%; branch 3 at q = (1/9, 0, 1/7), ×2, 19 cm⁻¹, 2.7 km/s, 20 ps, 1.6%. The modes nearest Γ also stand for the longer waves that the mesh misses, so their shares, and those of the lowest frequencies, depend on the mesh.", "It would be 10% higher without four-phonon scattering, the same with one isotope of each element, and 1% lower by relaxation times, which treat every collision as resisting the flow. Tunnelling between modes gives 35% of it, or 0.23 W/(m K), which is left out of the shares of the heat above. Our own correction for the longest sound waves, which phono3py's mesh samples poorly, gives 9% of the conductivity. In grains of 100 nm, whose walls scatter every phonon, it is 0.58 W/(m K), or 88% as much. That includes 0.23 W/(m K) of tunnelling, which was calculated again with the walls' scattering added to the modes' widths. Of the heat in those grains, tunnelling aside, half is carried below 28 cm⁻¹ and nine tenths below 84, and the lowest three branches carry 73%. Tunnelling isn't calculated again for the mean values without four-phonon scattering and with one isotope of each element, but is held at 0.23 W/(m K).", "By the fitted force constants, the lowest optical mode at Γ is 38 cm⁻¹, moving the atoms mostly along a, with 62% of its kinetic energy on Te (38% on Te1 and 21% on Te2), 22% on In and 16% on As; and the lowest mode of the waves that double the cell, at q = (0, 0, 1/2), is 15 cm⁻¹, moving the atoms mostly along a, with 66% of its kinetic energy on Te (23% on Te2 and 23% on Te3), 21% on In and 13% on As. Under 40 cm⁻¹ the fit can be off by tens of cm⁻¹, and can hide a weak instability. A mode can be low because its atoms are heavy, so these shares needn't show which atom is held most loosely.", "At 600 K its phonons are strongly damped. Heat then also shifts their frequencies, which is left out, and can change the value by a third or more.", "A separate calculation of its harmonic spectrum, by frozen waves, found no imaginary mode at its own wavevectors.", "The remaining notes are on the crystal's structure and ground state.", "The ground state's bands, in r²SCAN+rVV10, touch or overlap only slightly, and that functional can close a real gap.", "Spin–orbit coupling takes the ground state's density of states at the Fermi level from 0.02 to 0.06 per eV per atom."]}, "run_times": {"this_property": ["Drawing of randomly displaced supercells: 2 s on 4 vCPUs (AMD EPYC).", "r²SCAN+rVV10 single point, 74 runs: from 45 s (30 atoms, 24 k-points) to 7.1 min (50 atoms, 12 k-points) on 4 vCPUs, summing to 2.7 h.", "r²SCAN+rVV10 single point, 64 runs: from 17 s (30 atoms, 24 k-points) to 2.3 min (40 atoms, 24 k-points) on 16 vCPUs, summing to 47 min.", "r²SCAN+rVV10 single point, 8 runs: from 3 s (30 atoms, 24 k-points) to 5 s (50 atoms, 24 k-points) on one H100 GPU, summing to 31 s.", "phono3py and FourPhonon, phonon Boltzmann transport with three-phonon scattering and randomly sampled four-phonon processes, after a fit of force constants to given forces (10 atoms, 945 three-phonon q-points): 9.1 min on 16 vCPUs (AMD EPYC).", "Together these used 26 vCPU-hours and 31 s of an H100."]}}